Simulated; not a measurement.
{"formula": "Ra3PoSe2", "space_group": "P-3m1", "property": "relaxed structure and formation energy", "method": {"name": "r²SCAN+rVV10", "program": "our DFT code", "known_error": "On compounds with a large volume per atom in our tests, it missed measured formation enthalpies by 0.06 eV per atom and volumes by 1.7% on average."}, "notes": ["A learned potential took the relaxation's first steps, and DFT finished it. No distortion of lower symmetry was looked for, except any that an order of spins or orbitals brings, so the crystal may be unstable against one.", "The values with spin–orbit coupling rest on a further run, with no atom moved. All the others leave it out. In our tests on six compounds, our DFT code and VASP differed by 0.01 eV per atom on average in the coupling's effect on the formation energy.", "The hull is built from a list of measured and predicted phases of these elements, in the same method. Most of those were relaxed by a learned potential and then loosely by DFT, which in a few left the potential's cell as it was.", "Without spin–orbit coupling, which lowers free atoms of Tl, Pb, Bi and Po, the cohesive energy is too high.", "The density takes Po's mass number as 209.", "A label such as Ra1 counts that element's sites, in the structure's order.", "Our list of phases has no other structure of this formula, so none was compared.", "Nearly all the compounds of Po and Ra from which the hull is built are copies of like elements' compounds, so a missing competing phase is likelier than usual.", "Polonium and radium have no stable isotopes, so this crystal is radioactive.", "Without spin–orbit coupling, the gap in r²SCAN+rVV10 of a compound of Pb, Bi or Po can be far wider than the real one, as it is in PbTe and Bi₂Te₃.", "With spin–orbit coupling a gap in r²SCAN+rVV10 is usually too narrow, so it needn't be nearer the real one than the gap without."], "structure": {"cell": {"a": 4.929, "c": 12.126}, "sites": [["Ra", "1a", 0, 0, 0], ["Ra", "2d", "1/3", "2/3", 0.3157], ["Po", "1b", 0, 0, 0.5], ["Se", "2d", "1/3", "2/3", 0.842]], "relaxed_in": "r²SCAN+rVV10", "before_relaxation": {"source": "a guess, made by putting other elements into another crystal's structure, with its cell estimated from like compounds, by learned potentials and a fit to DFT's volumes", "space_group": "P-3m1", "cell": {"a": 5.001, "c": 12.235}, "sites": [["Ra", "1a", 0, 0, 0], ["Ra", "2d", "1/3", "2/3", 0.3238], ["Po", "1b", 0, 0, 0.5], ["Se", "2d", "1/3", "2/3", 0.8411]]}}, "values": {"formation_energy_eV_per_atom": -2.069, "energy_above_hull_meV_per_atom": 17, "cohesive_energy_eV_per_atom": 4.21, "band_gap_eV": 1.95, "gap_is_direct": false, "least_direct_gap_eV": 2.18, "density_g_per_cm3": 6.8, "volume_Å3_per_atom": 42.53, "magnetic_order": "none", "formation_energy_with_spin_orbit_eV_per_atom": -2.04, "band_gap_with_spin_orbit_eV": 1.34, "least_direct_gap_with_spin_orbit_eV": 1.65, "dimensions_of_bonding": 3, "is_polar": false, "nearest_neighbours_Å": {"Ra–Se": 3.43, "Ra–Po": 3.62}, "neighbours": {"Ra1": "6 Se at 3.43 Å [RaSe₆ octahedron]", "Ra2": "3 Se at 3.43 Å and 3 Po at 3.62 Å", "Po": "6 Ra at 3.62 Å [octahedron, angles 86 to 94°]", "Se": "6 Ra at 3.43 Å [SeRa₆ octahedron]"}, "lowest_mixture_of_other_formulas": [{"formula": "RaSe", "space_group": "Fm-3m", "share_of_atoms": 0.667, "formation_energy_eV_per_atom": -2.251, "structure_is_by_analogy": true}, {"formula": "RaPo", "space_group": "Fm-3m", "share_of_atoms": 0.333, "formation_energy_eV_per_atom": -1.755, "structure_is_by_analogy": true}], "energy_above_that_mixture_meV_per_atom": 17}, "notes_on_the_results": {"notes": ["Through its 6 Se, Ra1 shares edges with 12 Ra, and corners with 6 Ra (Ra–Se–Ra 180°). Through its 3 Se, Ra2 shares edges with 3 Ra, and corners with 9 Ra (Ra–Se–Ra 92 to 180°). That count leaves out Po.", "The formation energy is relative to bcc Ra, simple cubic Po and trigonal Se.", "The relaxed crystal is itself among the listed phases, one built by analogy with a form of Ba₃TeSe₂.", "No moments survive from a start with parallel spins.", "The band gap is indirect, from Γ to M. The least direct gap lies at M."]}, "run_times": {"relaxation_and_ground_state": ["The learned potential PET-MAD, first guess at the structure, which DFT may not use (6 atoms): 13 s on 4 vCPUs (Intel Xeon).", "Our DFT code, r²SCAN+rVV10 single point, 2 runs (6 atoms): 19 s (36 k-points) and 32 s (50 k-points, spin-polarised) on 4 vCPUs (Intel Xeon).", "Our DFT code, r²SCAN+rVV10 relaxation (6 atoms, 50 k-points, 10 steps): 2.9 min on 4 vCPUs (Intel Xeon).", "Our DFT code, r²SCAN+rVV10 relaxation (6 atoms, 144 k-points, 3 steps): 15 s on 16 vCPUs (Intel Xeon).", "Our DFT code, r²SCAN+rVV10 single point with band energies, 3 runs (6 atoms, 50 k-points): from 20 s (bands at 11 k-points) to 35 s (bands at 51 k-points) on 4 vCPUs (Intel Xeon), summing to 82 s.", "Our DFT code, r²SCAN+rVV10+SOC single point with band energies (6 atoms, 36 k-points, bands at 8 k-points): 1.8 min on 4 vCPUs (Intel Xeon).", "Our DFT code, r²SCAN+rVV10+SOC single point with band energies (6 atoms, 36 k-points, with a search for the band edges over many further k-points): 1.8 min on 16 vCPUs (AMD EPYC).", "Together these used 62 vCPU-minutes."]}}